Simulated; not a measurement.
{"material": "amorphous Al₃O₃N", "defect": "O in place of N", "method": "These results are calculated by density functional theory, in the hybrid HSE06 unless a key names another functional. The film is modelled by 6 periodic cells, with no surface, which were chosen from 12 for a low energy and a wide gap. First the learned potential PET-MAD-S 1.6 quenched them from the melt at about 60 K/ps, with springs to keep hot anions from pairing. r²SCAN then aged each by keeping whichever of over 100 local disturbances lowered it, and r²SCAN+rVV10 relaxed it to zero stress. Plain r²SCAN then relaxed its atoms once more. Each site is a random N atom of a cell. The film only relaxes about the defect, and isn't melted or annealed with it, so an impurity that was there during growth may be bonded otherwise. Our plane-wave PAW DFT code relaxed each charge at fixed volume and spin, first in r²SCAN (500 eV) from distorted starts and from the neighbouring charges' structures, and then in HSE06 (450 eV) from the best of those, at the k-point (¼, ¼, ¼), with Γ too for the band edges. Spin–orbit coupling and zero-point motion are left out. Charged cells have Kumagai and Oba's correction, and vertical levels that of Gake et al., both in our own code, with the film's dielectric constants from perturbation theory in r²SCAN, at Γ in one to three of its cells. A carrier that is trapped away from the defect gets a point charge of its own, even in a neutral cell. With a distant carrier the correction is rough, and can be off by more than the error stated below.", "known_error": "In our tests, mostly on vacancies, H and main-group guests in oxides and nitrides, a site's thermodynamic level in HSE06 moved by 0.05 eV in VASP at the same structures (root mean square), by 0.2 in a cell four times as large, and by 0.2 with 60% more starts, which moved a mean of six sites by 0.1. Most hardly moved, and a few by 1 eV or more. Those starts moved HSE06's vertical levels by 0.4 eV, and formation energies in both HSE06 and r²SCAN by 0.2, apart from two sites in Si₃N₄. Where we compared them, HSE06's gaps of such cells lay from about 1.5 eV under measured ones (SiO₂ and AlN) to about 1 over (Nb₂O₅), so whether a level near an edge is in a real film's gap isn't settled.", "check_against_measurements": "We found no measured level of an identified defect in an amorphous nitride. In HSE06, eleven vertical levels in amorphous oxides were 0.9 eV from measured absorption, photoemission and detrapping energies (root mean square), which misses our bar of 0.6, though an absorption also has the attraction that these leave out. The error in a change was 1.2 eV, against 2.1 for predicting none. HSE06's thermodynamic levels in two silicate glasses failed against redox potentials in melts: under 80% of pairs were in order, and changes were worse than predicting none. A melt compensates each charge and these cells don't, and the errors follow the defect's charge, by about 1 eV for each unit.", "definitions": "A level is the Fermi level at which two relaxed charges are equal in energy, whatever barrier lies between them. A vertical level keeps the atoms of its first charge, and has no attraction between electron and hole. Each method's edges are its own highest filled and lowest empty levels of the same cell with nothing added. They can be tail states, and they and the film's own traps can lie on the miscoordinated atoms that a fast quench leaves. U is the level at which a charge gains an electron less that at which it loses one. It is given only at sites where every carrier is on or beside the defect, so its mean needn't be the difference of the mean levels. A carrier counts as spread if under about half of it lies in a sphere of 15 atoms' volume. So small a cell can't hold a shallow, hydrogen-like state. A state with no unpaired electron is spin-restricted. Each method has its own state of each charge, which is the lowest that it found, except that one with a spread carrier has to be 0.7 eV lower to count, and one with a carrier trapped elsewhere 0.5 eV. Charges that weren't tried can be lower, as the film itself can trap further carriers. A bond is any contact within 0.45 Å of the covalent radii's sum that no third atom bridges at over 80°. But two cations, or two anions, that have two N or O neighbours in common count as bonded only if they share a filled orbital near the gap. Formation energies have the Fermi level at the method's own valence edge, and exchange atoms with O₂ molecules and N₂ molecules. They leave out what the glass itself gained, where undoing the defect shows a gain. An atom's spin or share is that in its Voronoi cell. Where a state lists contacts between the film's cations, two that have an N or O neighbour in common appear only if they share a filled orbital near the gap. A real bond can be missing from that list.", "charges_tried": ["+1", "0", "−1"], "site": "2 of 6", "place_angstrom": [4.31, 5.56, 1.53], "bonds_of_the_N_that_was_there_in_r2scan": "Al at 1.83, Al at 1.86, Al at 1.86, Al at 1.96 Å", "the_host_cells_atoms_by_number_of_bonds_in_r2scan": {"Al": {"4": 33, "5": 14, "6": 1}, "N": {"4": 16}, "O": {"2": 1, "3": 46, "4": 1}}, "structure_before_relaxing_made_from_the_r2scan_host": {"lattice_angstrom": [[10.83, -0.021, -0.147], [-0.018, 10.621, 0.015], [-0.146, 0.015, 10.441]], "positions_angstrom": {"Al1": [10.69, 5.09, 6.1], "Al2": [5.33, 10.4, 3.78], "Al3": [3.83, 0.73, 1.38], "Al4": [0.95, 2.64, 6.53], "Al5": [10.08, 8.61, 6.7], "Al6": [8.13, 3.46, 7.27], "Al7": [7.91, 5.09, 4.01], "Al8": [6.47, 2.72, 2.48], "Al9": [2.58, 6.71, 5.22], "Al10": [0.28, -0.1, 8.35], "Al11": [0.52, 5.83, 0.44], "Al12": [1.4, 1.16, 0.45], "Al13": [2.4, 9.8, 6.02], "Al14": [5.52, 9.74, 6.76], "Al15": [6.26, 5.84, 8.37], "Al16": [10.57, 10.01, 4.4], "Al17": [7.61, 9.39, 5.25], "Al18": [5.13, 4.28, 5.08], "Al19": [6.81, 8.02, 2.64], "Al20": [9.78, 3.62, 1.84], "Al21": [5.9, 6.08, 0.78], "Al22": [2.0, 3.89, 9.03], "Al23": [5.61, 6.8, 5.37], "Al24": [7.56, 3.8, 10.16], "Al25": [9.07, 10.27, 0.11], "Al26": [6.55, 1.73, 5.51], "Al27": [9.34, 2.59, 4.32], "Al28": [3.84, 0.28, 8.81], "Al29": [3.45, 6.28, -0.08], "Al30": [4.07, 6.45, 3.14], "Al31": [4.03, 7.61, 7.81], "Al32": [8.48, 0.0, 2.88], "Al33": [1.47, 7.63, 7.89], "Al34": [8.14, 0.36, 7.85], "Al35": [9.42, 7.2, 4.07], "Al36": [9.36, 6.21, 8.26], "Al37": [2.45, 9.14, 3.05], "Al38": [1.61, 2.55, 3.37], "Al39": [6.6, 0.96, -0.03], "Al40": [2.16, 9.0, 0.1], "Al41": [8.26, 7.08, 0.03], "Al42": [3.68, 1.49, 5.9], "Al43": [1.11, 5.94, 3.24], "Al44": [5.14, 3.01, 8.13], "Al45": [5.31, 8.86, -0.07], "Al46": [10.78, 8.47, 1.59], "Al47": [10.2, 2.21, 9.25], "Al48": [3.98, 3.88, 2.24], "N49": [4.08, 5.74, 4.91], "N50": [10.48, 0.5, 9.99], "N51": [4.77, 9.23, 8.45], "N52": [2.74, 0.24, 10.27], "N53": [6.61, 7.81, 0.82], "N54": [2.71, 8.03, 6.5], "N55": [2.49, 7.31, 3.38], "N56": [9.31, 8.7, 5.09], "N57": [7.06, 0.17, 6.4], "N58": [6.74, 4.03, 8.42], "N59": [4.36, 10.44, 5.41], "N60": [8.26, 3.55, 3.0], "N61": [5.06, 2.73, 6.18], "N62": [-0.16, 6.99, 7.38], "N63": [7.04, 9.61, 3.5], "O64": [1.22, 4.16, 7.43], "O65": [0.57, 9.86, 6.54], "O66": [10.7, 7.27, 2.91], "O67": [7.95, 6.73, 3.15], "O68": [5.43, 3.91, 3.37], "O69": [5.04, 6.16, 9.61], "O70": [2.9, 0.61, 7.28], "O71": [1.05, 7.47, 0.61], "O72": [1.55, 9.93, 4.37], "O73": [9.31, 0.78, 4.34], "O74": [8.66, 2.04, 8.21], "O75": [3.65, 3.57, 8.73], "O76": [5.44, 7.45, 3.58], "O77": [5.31, 1.39, 8.89], "O78": [1.87, 5.15, 10.28], "O79": [1.11, 5.73, 5.05], "O80": [7.54, -0.07, 9.43], "O81": [1.16, 2.73, -0.46], "O82": [10.95, 5.01, 1.82], "O83": [4.59, 2.29, 1.76], "O84": [6.26, 1.41, 3.76], "O85": [10.7, 2.56, 2.94], "O86": [9.31, 8.52, 0.47], "O87": [3.93, 10.11, 2.73], "O88": [5.23, 6.51, 7.14], "O89": [6.66, 5.3, 5.25], "O90": [7.48, 5.35, 0.52], "O91": [7.72, 6.85, 8.64], "O92": [2.14, 1.5, 2.04], "O93": [9.98, 9.72, 2.68], "O94": [10.52, 3.32, 5.43], "O95": [9.37, 5.64, 4.89], "O96": [2.41, 4.09, 3.03], "O97": [6.35, 8.34, 5.93], "O98": [9.41, 3.28, 0.08], "O99": [9.66, 6.06, 9.97], "O100": [9.35, 4.68, 7.42], "O101": [9.41, 9.77, 7.85], "O102": [1.44, 9.54, 1.67], "O103": [2.12, 2.13, 5.17], "O104": [2.76, 6.8, 8.72], "O105": [6.78, 2.63, 0.64], "O106": [5.39, 10.5, 0.67], "O107": [8.13, 0.56, 1.3], "O108": [7.92, 2.83, 5.64], "O109": [3.71, 8.1, 0.36], "O110": [0.3, 1.59, 7.77], "O111": [1.25, 9.09, 8.89], "O112": [4.31, 5.56, 1.53]}}, "gap_in_hse06_ev": 4.77, "gap_in_r2scan_ev": 3.84, "levels": [{"charges": "+1/0", "above_valence_edge_in_hse06_ev": 4.31, "below_conduction_edge_in_hse06_ev": 0.45, "above_valence_edge_in_r2scan_ev": 3.55, "notes_on_hse06": ["Here the spin changes on the atoms beside the O, and hardly on the O itself."]}, {"charges": "0/−1", "above_valence_edge_in_hse06_ev": 3.99, "below_conduction_edge_in_hse06_ev": 0.78, "above_valence_edge_in_r2scan_ev": 3.37, "notes_on_hse06": ["Here the spin changes on the atoms beside the O, and hardly on the O itself."]}, {"charges": "+1/−1", "above_valence_edge_in_hse06_ev": 4.15, "below_conduction_edge_in_hse06_ev": 0.62, "above_valence_edge_in_r2scan_ev": 3.46}], "vertical_levels": [{"from_charge": "0", "to_charge": "+1", "above_valence_edge_in_hse06_ev": 2.62, "below_conduction_edge_in_hse06_ev": 2.15}, {"from_charge": "−1", "to_charge": "0", "above_valence_edge_in_hse06_ev": 2.29, "below_conduction_edge_in_hse06_ev": 2.48}], "u_by_charge_in_hse06_ev": {"0": -0.33}, "states_in_hse06": [{"charge": "+1", "unpaired_electrons": 0, "lowest_of_the_charges_tried_at_fermi_levels": "below 4.15 eV", "formation_energy_in_hse06_ev": -5.06, "formation_energy_in_r2scan_ev": -4.35, "correction_included_in_hse06_ev": 0.23, "bonds_of_the_added_O": "Al at 1.83, Al at 1.86, Al at 1.90, Al at 2.17 Å", "unpaired_electrons_tried_in_either_method": [0], "starts": {"HSE06": 1, "r²SCAN": 8}, "largest_force_ev_per_angstrom": 0.012, "relaxed_positions_of_atoms_that_moved_over_0.15_angstrom": {"O69": [4.99, 6.0, 9.69]}}, {"charge": "0", "unpaired_electrons": 1, "carriers": "on or beside the defect", "formation_energy_in_hse06_ev": -0.75, "formation_energy_in_r2scan_ev": -0.8, "bonds_of_the_added_O": "Al at 1.84, Al at 1.87, Al at 1.97, Al at 2.02 Å", "atoms_with_most_spin": [{"atom": "Al21", "spin": 0.41, "from_the_added_atom_angstrom": 2.0, "bonds": "O at 1.79, O at 1.80, N at 1.93, O at 2.02 Å"}], "unpaired_electrons_tried_in_either_method": [1], "starts": {"HSE06": 1, "r²SCAN": 13}, "largest_force_ev_per_angstrom": 0.028, "relaxed_positions_of_atoms_that_moved_over_0.15_angstrom": {"Al21": [6.02, 5.9, 0.95], "O68": [5.27, 3.86, 3.41], "O69": [5.04, 5.93, 9.8], "O90": [7.63, 5.36, 0.38], "O112": [4.13, 5.58, 1.61]}}, {"charge": "−1", "unpaired_electrons": 0, "carriers": "on or beside the defect", "lowest_of_the_charges_tried_at_fermi_levels": "above 4.15 eV", "formation_energy_in_hse06_ev": 3.24, "formation_energy_in_r2scan_ev": 2.57, "correction_included_in_hse06_ev": 0.13, "bonds_of_the_added_O": "Al at 1.79, Al at 1.90, Al at 2.06, Al at 2.06 Å", "shortest_new_or_shortened_unbridged_contacts_between_the_films_cations": ["Al21–Al30 at 2.64 Å"], "unpaired_electrons_tried_in_either_method": [0, 2], "starts": {"HSE06": 1, "r²SCAN": 18}, "largest_force_ev_per_angstrom": 0.039, "relaxed_positions_of_atoms_that_moved_over_0.15_angstrom": {"Al2": [5.1, 9.7, 3.94], "Al8": [6.61, 2.79, 2.45], "Al16": [10.42, 10.04, 4.11], "Al19": [6.64, 7.89, 2.65], "Al21": [5.88, 6.16, 1.02], "Al30": [4.28, 6.51, 3.08], "Al32": [8.11, 0.2, 2.95], "Al37": [2.32, 9.05, 3.06], "O65": [0.72, 9.78, 6.75], "O69": [5.03, 6.08, 9.78], "O72": [1.4, 9.85, 4.38], "O76": [5.18, 7.88, 3.96], "O84": [6.78, 1.48, 3.63], "O87": [3.82, 9.98, 2.75], "O93": [9.76, 9.79, 2.49], "O96": [2.45, 3.97, 3.12], "O97": [6.44, 8.33, 6.1], "O107": [7.99, 0.62, 1.28], "O112": [4.04, 5.32, 1.41]}}]}